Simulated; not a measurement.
{"formula": "Sr2FeO3", "space_group": "Immm", "property": "relaxed structure and formation energy", "method": {"name": "r²SCAN+U (U = 2.5 eV on Fe)", "program": "dft", "known_error": "On oxides and halides with a U in our tests, it missed measured formation enthalpies by 0.03 eV per atom and volumes by 1% on average."}, "notes": ["A learned potential took the relaxation's first steps, and DFT finished it. No distortion of lower symmetry was looked for, except any that an order of spins or orbitals brings, so the crystal may be unstable against one.", "The hull is built from a list of measured and predicted phases of these elements, in the same method. Most of those were relaxed by a learned potential and then loosely by DFT, which in a few left the potential's cell as it was.", "The energies of the metals with a U, and of O₂, F₂ and Cl₂, each have a shift that is fitted to measured formation enthalpies.", "A label such as O1 counts that element's sites, in the structure's order.", "The formation energy is relative to fcc Sr (ferromagnetic in r²SCAN+U, unlike the real metal; the moments lower it by about 8 meV per atom), Fe's fitted energy and O₂'s fitted energy.", "Our list of phases has no other structure of this formula, so none was compared.", "Its gap is called direct or indirect in the zone of the magnetic cell, which is twice as large as the crystal's primitive cell and folds its bands.", "In our tests on oxides, the gap in r²SCAN with a U missed measured ones by 0.5 eV on average, and was about as often too wide as too narrow.", "r²SCAN+U can choose the wrong magnetic order, or give one to a crystal that really has none."], "caution": "Some of these results are doubtful; see the notes after them.", "structure": {"cell": {"a": 3.533, "b": 3.942, "c": 12.936}, "sites": [["Sr", "4i", 0, 0, 0.3504], ["Fe", "2a", 0, 0, 0], ["O", "2d", 0.5, 0, 0.5], ["O", "4i", 0, 0, 0.1571]], "relaxed_in": "r²SCAN+U (U = 2.5 eV on Fe)", "before_relaxation": {"source": "a calculated one from the Materials Project", "space_group": "Immm", "cell": {"a": 3.559, "b": 3.917, "c": 12.882}, "sites": [["Sr", "4i", 0, 0, 0.3514], ["Fe", "2a", 0, 0, 0], ["O", "2d", 0.5, 0, 0.5], ["O", "4i", 0, 0, 0.1562]]}}, "values": {"formation_energy_eV_per_atom": -2.569, "energy_above_hull_meV_per_atom": 6, "band_gap_eV": 1.69, "gap_is_direct": false, "least_direct_gap_eV": 2.1, "density_g_per_cm3": 5.15, "volume_Å3_per_atom": 15.01, "magnetic_order": "antiferromagnetic", "kind_of_order_is_decided_in_this_method": true, "net_moment_μB_per_formula_unit": 0.0, "dimensions_of_bonding": 3, "is_polar": false, "nearest_neighbours_Å": {"Fe–O": 1.97, "Sr–O": 2.5}, "neighbours": {"Sr": "7 O (1 at 2.50, 2 at 2.62 and 4 at 2.65 Å)", "Fe": "4 O (2 at 1.97 and 2 at 2.03 Å) [FeO₄ square]", "O1": "2 Fe at 1.97 Å (180° apart) and 4 Sr at 2.62 Å", "O2": "1 Fe at 2.03 Å and 5 Sr (1 at 2.50 and 4 at 2.65 Å)"}, "shortest_distances_of_other_pairs_Å": {"Sr–Fe": 3.28, "Sr–Sr": 3.53, "Fe–Fe": 3.53}, "lowest_mixture_of_other_formulas": [{"formula": "Sr3Fe2O6", "space_group": "I4/mmm", "share_of_atoms": 0.611, "formation_energy_eV_per_atom": -2.55, "structure_is_from": "the Materials Project"}, {"formula": "SrO", "space_group": "Fm-3m", "share_of_atoms": 0.333, "formation_energy_eV_per_atom": -3.05, "structure_is_from": "the Materials Project"}, {"formula": "Fe", "share_of_atoms": 0.056}], "energy_above_that_mixture_meV_per_atom": 6}, "notes_on_the_results": {"notes": ["The relaxed crystal is itself among the listed phases, one from the Materials Project, and the Materials Project or the COD lists a sample in its space group.", "The lowest calculated mixture of competing phases rests on the fitted energy of Fe, with which that metal's compounds are usually off by 0.1 eV for each of its atoms, and seldom by over 0.3. Alloys and other metal-rich compounds of Fe are left out in r²SCAN+U, and one of them might lower the mixture.", "Occupations of the d shells' natural orbitals, out of 1 for each spin, with U = 2.5 eV on Fe: Fe, majority 1.00 × 3, 0.99, 0.96 and minority 0.85, 0.23, 0.09, 0.06 × 2.", "The electrons with a U may settle in several states, and this is the lowest that a search found in this cell."]}, "run_times": {"relaxation_and_ground_state": ["r²SCAN+U single point, 14 runs: from 3 s (6 atoms, 144 k-points, light settings) to 13 s (6 atoms, 480 k-points, spin-polarised) on 4 vCPUs (AMD EPYC), summing to 1.8 min.", "r²SCAN+U single point, 3 runs (spin-polarised): from 7 s (12 atoms, 240 k-points) to 22 s (24 atoms, 80 k-points, light settings) on 16 vCPUs, summing to 45 s.", "r²SCAN+U search for the lowest filling of the orbitals, 2 runs (spin-polarised, light settings): 4 s (6 atoms, 32 k-points) and 5 s (12 atoms, 20 k-points) on 4 vCPUs (AMD EPYC).", "r²SCAN+U relaxation (6 atoms, 144 k-points, spin-polarised, 7 steps): 33 s on 4 vCPUs (AMD EPYC).", "r²SCAN+U relaxation (12 atoms, 60 k-points, spin-polarised, 7 steps): 16 s on 16 vCPUs (AMD EPYC).", "r²SCAN+U single point with band energies, 2 runs (12 atoms, 240 k-points, spin-polarised): 10 s (bands at 35 k-points) and 13 s (bands at 95 k-points) on 16 vCPUs (AMD EPYC).", "Together these used 32 vCPU-minutes."]}}